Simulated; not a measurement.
{"formula": "Cu2HgSiTe4", "space_group": "I-42m", "property": "Seebeck coefficient against doping and temperature", "of": {"carriers": "holes"}, "method": {"name": "Boltzmann equation at a constant relaxation time, on HSE06's bands with spin–orbit coupling, as our own script fitted them to its levels and r²SCAN's", "program": "The DFT code and BoltzTraP2 26.3.1", "known_error": "In our tests on 16 doped crystals with gaps under 1 eV in r²SCAN, it missed 66 measured coefficients by 20 μV/K in the median, and nine in ten by under 70."}, "notes": ["BoltzTraP2 interpolated the bands from 210 k-points that symmetry leaves distinct, and misses further points near the edges by about 1 meV.", "Each mass is that of one parabolic band with as many holes and the same conductivity or Seebeck coefficient. Those are of the holes alone, and count the undoped crystal's own among them.", "The values without an axis are for grains of all orientations side by side.", "While one sign of carrier conducts, the coefficient depends on how the relaxation time changes with energy, and not on its length. The second set of values has scattering in proportion to the density of states, which in doped crystals missed measurements by more, nearly always falling short, and sometimes had the wrong sign.", "Doping only moves the Fermi level in the static crystal's bands, which is crude at 10²¹ per cm³. Phonon drag and polarons are left out, and whether the crystal can be so doped or so heated isn't calculated.", "The remaining notes are on the crystal's structure and ground state.", "The ground state's two gaps alone don't show whether spin–orbit coupling has inverted the bands.", "r²SCAN+rVV10 puts Cu's and Ag's filled d levels too high, so such a compound's gap is typically 0.6 to 1.1 eV too narrow, and can close.", "With spin–orbit coupling a gap in r²SCAN+rVV10 is usually too narrow, unless the bands are inverted, so it needn't be nearer the real one than the gap without."], "caution": "Some of these results are doubtful; see the notes after them.", "structure": {"cell": {"a": 6.117, "c": 11.78}, "sites": [["Cu", "4d", 0, 0.5, 0.25], ["Hg", "2a", 0, 0, 0], ["Si", "2b", 0, 0, 0.5], ["Te", "8i", 0.2295, 0.2295, 0.3646]], "relaxed_in": "r²SCAN+rVV10", "starting_structure": "a calculated one from the Materials Project"}, "values": {"net_doping_per_cm3": [1e+18, 1e+19, 1e+20, 1e+21], "seebeck_coefficient_microvolt_per_K": {"300 K": [430, 238, 84, 31], "600 K": [522, 331, 155, 63], "900 K": [144, 384, 212, 91]}, "seebeck_coefficient_with_scattering_by_density_of_states_microvolt_per_K": {"300 K": [373, 187, 46, 7], "600 K": [451, 269, 96, 13], "900 K": [-125, 295, 138, 21]}, "seebeck_coefficient_by_axis_microvolt_per_K": {"a": {"300 K": [430, 238, 85, 31], "600 K": [521, 332, 156, 64], "900 K": [95, 383, 213, 93]}, "c": {"300 K": [431, 239, 84, 30], "600 K": [523, 331, 154, 61], "900 K": [256, 387, 211, 88]}}, "conductivity_over_relaxation_time_1e18_per_ohm_m_s": {"300 K": [0.072, 0.71, 6.6, 49], "600 K": [0.066, 0.66, 6.1, 48], "900 K": [0.13, 0.61, 5.7, 46]}, "conductivity_over_relaxation_time_by_axis_1e18_per_ohm_m_s": {"a": {"300 K": [0.07, 0.69, 6.4, 47], "600 K": [0.065, 0.64, 6.0, 47], "900 K": [0.13, 0.6, 5.6, 45]}, "c": {"300 K": [0.076, 0.75, 6.9, 51], "600 K": [0.07, 0.69, 6.5, 50], "900 K": [0.12, 0.64, 6.0, 47]}}, "undoped_seebeck_coefficient_microvolt_per_K": {"600 K": -248, "900 K": -182}, "undoped_seebeck_coefficient_with_scattering_by_density_of_states_microvolt_per_K": {"600 K": -456, "900 K": -325}, "undoped_seebeck_coefficient_by_axis_microvolt_per_K": {"a": {"600 K": -302, "900 K": -226}, "c": {"600 K": -103, "900 K": -60}}, "undoped_conductivity_over_relaxation_time_1e18_per_ohm_m_s": {"600 K": 0.0086, "900 K": 0.13}, "undoped_conductivity_over_relaxation_time_by_axis_1e18_per_ohm_m_s": {"a": {"600 K": 0.0094, "900 K": 0.15}, "c": {"600 K": 0.007, "900 K": 0.1}}, "undoped_carriers_of_each_sign_per_cm3": {"600 K": 4e+16, "900 K": 6.7e+17}, "fermi_level_below_the_valence_band_top_eV": {"300 K": [-0.06, 0.0, 0.12, 0.42], "600 K": [-0.18, -0.06, 0.09, 0.41], "900 K": [-0.31, -0.15, 0.05, 0.39]}, "conductivity_mass_in_electron_masses": {"300 K": [0.39, 0.4, 0.43, 0.58], "600 K": [0.43, 0.43, 0.46, 0.59], "900 K": [0.47, 0.47, 0.49, 0.62]}, "seebeck_mass_in_electron_masses": {"300 K": [0.61, 0.62, 0.64, 1.0], "600 K": [0.65, 0.65, 0.69, 1.1], "900 K": [0.72, 0.72, 0.77, 1.1]}, "highest_power_factor_over_relaxation_time_1e10_W_per_m_K2_s": {"300 K": 5.2, "600 K": 19, "900 K": 38}, "doping_at_that_power_factor_per_cm3": {"300 K": 4e+19, "600 K": 1e+21, "900 K": 1e+21}, "seebeck_coefficient_at_that_power_factor_microvolt_per_K": {"300 K": 132, "600 K": 63, "900 K": 91}, "with_a_coefficient_of_at_least_100_microvolt_per_K": {"highest_power_factor_over_relaxation_time_1e10_W_per_m_K2_s": {"600 K": 16, "900 K": 37}, "doping_at_that_power_factor_per_cm3": {"600 K": 3e+20, "900 K": 8e+20}, "seebeck_coefficient_at_that_power_factor_microvolt_per_K": {"600 K": 101, "900 K": 101}}, "gap_of_these_bands_eV": 0.65}, "ground_state": {"method": "r²SCAN+rVV10", "program": "dft", "energy_above_hull_meV_per_atom": 0, "magnetic_order": "none"}, "notes_on_the_results": {"notes": ["The bands are r²SCAN's, corrected by a fit to HSE06's own levels at 35 k-points. Near the edges the fit misses a point that is left out of it by about 6 meV, on average.", "The bands have a gap of 0.65 eV, against a gap of 0.16 eV in r²SCAN with spin–orbit coupling. HSE06 was made self-consistent on a thin k-mesh, which can widen a narrow gap by about 0.05 eV.", "Within 0.3 eV of their top, the valence bands have maxima at Γ (one valley, shared by 2 bands).", "The undoped crystal's own electrons and holes change the coefficient by 10 μV/K or more up to 10¹⁹ per cm³ at 900 K, and the second set's often at heavier doping and lower temperature too. Those values hang on the gap, and on giving electrons and holes the same relaxation time.", "The undoped values hang on the gap, and the coefficient above all on the assumption that electrons and holes have the same relaxation time. At 600 K they hold only for a perfect crystal, since a real one's defects can outnumber so few carriers. At 300 K the gap is too wide for the sums to give them.", "The highest power factor is sought among the dopings of 10¹⁷ to 10²¹ per cm³ that give the coefficient the carriers' own sign, and leave the Fermi level within 0.5 eV of the gap. At 600 and 900 K it is still rising at one of those limits. At 600 and 900 K its coefficient is under 100 μV/K in size, so the carriers' own conduction of heat would leave a poor thermoelectric."]}, "run_times": {"this_property": ["r²SCAN single point, 2 runs (8 atoms): 4 s (75 k-points) and 18 s (200 k-points) on 4 vCPUs (AMD EPYC).", "r²SCAN single point with band energies, 3 runs (8 atoms, 5×5×5 k-mesh): from 13 s (bands at 3 k-points) to 21 s (bands at 7 k-points) on 4 vCPUs, summing to 51 s.", "r²SCAN+SOC single point with band energies, 8 runs (8 atoms, 5×5×5 k-mesh): from 18 s (bands at 5 k-points) to 87 s (bands at 39 k-points) on 16 vCPUs, summing to 6.9 min.", "Gaussian-process model of a hybrid's correction to the bands, 3 runs: 1 to 2 s each on 4 vCPUs (AMD EPYC), summing to 5 s.", "HSE06+SOC single point with band energies, 2 runs (8 atoms, 16 k-points, light settings): 6.3 min (bands at 12 k-points) and 11 min (bands at 18 k-points) on 16 vCPUs.", "BoltzTraP2, band interpolation and Boltzmann transport (8 atoms, 10 bands, 210 irreducible k-points): 10 s on 4 vCPUs (AMD EPYC).", "BoltzTraP2, band interpolation and search for valleys (8 atoms, 10 bands, 210 irreducible k-points): 9 s on 4 vCPUs (AMD EPYC).", "Together these used 6.5 vCPU-hours."]}}